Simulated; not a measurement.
{"formula": "Cu2Ga2Se3S", "space_group": "C2", "property": "point defect", "of": {"defect": "Cu on Ga's site"}, "method": {"name": "HSE06 supercell at one k-point, with the atoms held where r²SCAN left them after a search in PBEsol, and corrected for its size", "program": "VASP 6.6.1, with our DFT code for the band gap and the permittivities, and pydefect 0.10.1 for the correction", "known_error": "This sort of defect wasn't checked systematically, but donors' levels deeper than 0.1 eV were 0.3 eV from measured ones on average, and anion vacancies' 0.5 eV."}, "notes": ["Charges from +2 to −4 were calculated, in a supercell of 48 atoms whose images lie 10.3 Å apart. There, at one mean-value k-point, away from Γ, VASP relaxed 20 defect structures with PBEsol, and then, with r²SCAN, the best at each charge that the defect held. A relaxation stops, often at its first step in the second functional, once it is predicted to gain under 4 meV more in the first or 8 meV in the second, and that gain is counted. One that runs out of steps may have up to 50 meV left. The size correction (after Kumagai and Oba) uses a static permittivity of 11.0 to 11.8 by axis.", "Where Cu has a partly filled d or f shell, its levels are less sure, since its structures and spins are r²SCAN's, and a hybrid too can misplace such a shell.", "Each charge's spin was chosen in PBEsol, at a k-point that splits degenerate levels, so a higher one may be the true one. Only the nearest neighbours are listed, so longer bonds may be left out.", "The remaining notes are on the crystal's structure and ground state.", "r²SCAN puts Cu's and Ag's filled d levels too high, so such a compound's gap is typically 0.6 to 1.1 eV too narrow, and can close."], "caution": "Some of these results are doubtful; see the notes after them.", "structure": {"cell": {"a": 12.236, "b": 5.542, "c": 5.526, "beta": 116.53}, "sites": [["Cu", "4c", 0.1177, 0, 0.8518], ["Ga", "4c", 0.1232, 0.4804, 0.3787], ["Se", "2a", 0, 0.7396, 0], ["Se", "4c", 0.2502, 0.735, 0.7568], ["S", "2b", 0, 0.2409, 0.5]], "relaxed_in": "r²SCAN", "starting_structure": "a calculated one from the Open Quantum Materials Database"}, "values": {"host_band_gap_eV": 1.54, "stable_charges": [0, -1, -2], "transition_levels": [{"charges": "0/-1", "above_valence_band_eV": null, "below_conduction_band_eV": null}, {"charges": "-1/-2", "above_valence_band_eV": 0.8, "below_conduction_band_eV": 0.73}]}, "ground_state": {"method": "r²SCAN", "program": "our DFT code", "energy_above_hull_meV_per_atom": 4, "magnetic_order": "none"}, "notes_on_the_results": {"notes": ["VASP then ran HSE06 on four of the defect's structures and on the perfect cell, with the atoms held. Those are the states that were stable in r²SCAN or might become so, and the hybrid hasn't tested any other charge. The valence-band top is the perfect cell's highest level, moved by r²SCAN's step from its k-point to the true top, and the gap of 1.5 eV is HSE06's by our DFT code.", "A carrier is widely spread in the hybrid. In so small a cell its exchange with itself and the size correction then make its level too deep, so that isn't settled. In our tests such acceptors came out 0.15 to 0.35 eV deeper than measured.", "As the Fermi level rises through the gap, the defect's charge goes from 0 to −1, then −2. (0/−1) isn't settled, and came out 0.33 eV above the valence-band top and 1.21 eV below the conduction-band bottom. (−1/−2) lies 0.80 eV above the valence-band top and 0.73 eV below the conduction-band bottom. No positive state was found to be stable in the gap (though the crossing (+1/0) lies only 0.04 eV inside the valence band).", "Counting from the valence-band top, the study from r²SCAN's energies, in the same gap, has (0/−2) at 0.66 eV.", "At a charge of −2, it has 1 S at 2.25 Å and 3 Se at 2.41 Å, where Ga had 1 S at 2.32 Å and 3 Se at 2.42 Å. At a charge of −1, with one unpaired electron and 33% of the atoms' spin on one Cu and one Se, it has 1 S at 2.27 Å and 3 Se at 2.40 Å, where Ga had 1 S at 2.32 Å and 3 Se at 2.42 Å. At a charge of 0, with two unpaired electrons, it has 1 S at 2.27 Å and 3 Se at 2.40 Å, where Ga had 1 S at 2.32 Å and 3 Se at 2.42 Å.", "At a charge of 0 a carrier has a wide orbital, which in so small a cell gains up to 0.13 eV too much by exchange with itself, so it may be bound that much less."]}, "run_times": {"this_property": ["Our DFT code, r²SCAN single point (8 atoms, 60 k-points): 14 s on 4 vCPUs (AMD EPYC).", "Our DFT code, HSE06 single point (8 atoms, 5×5×5 k-mesh): 1.7 min on 16 vCPUs (AMD EPYC).", "Our DFT code, r²SCAN single point with band energies (8 atoms, 135 k-points, bands at 4 k-points): 16 s on 4 vCPUs (AMD EPYC).", "Our DFT code, r²SCAN DFPT Γ-point phonons, permittivity and Born charges with their ground state (8 atoms, 245 k-points, further k-points of its own for the field's response): 2.4 min on 16 vCPUs (AMD EPYC).", "pydefect, finite-size charge corrections, 23 runs: 1 to 4 s each on 4 vCPUs (AMD EPYC), summing to 59 s.", "Its runs, timed or not, include those on the perfect crystal, and the semilocal search for the defect's structures."]}}